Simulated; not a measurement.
{"formula": "Tl3PmTb2S6", "space_group": "C2/m", "property": "refractive index and optical absorption", "method": {"name": "r²SCAN+rVV10 by independent particles, moved to HSE06's gap, without excitons, local fields, phonons or spin–orbit coupling", "program": "our DFT code", "known_error": "We have no test with 4f electrons held in the core, and in our tests on 54 other crystals with direct gaps over 1.2 eV, it missed the refractive index measured below the gap by 3% on average."}, "notes": ["If p, d or f levels of Tl form a band edge, spin–orbit coupling mixes them, which can brighten a weak or forbidden transition, though not one that parity forbids, and can shrink the spread between polarisations. The 4f electrons of Pm and Tb are held in the core, so every transition from or to them is missing, and the real crystal can absorb light below these onsets.", "The onsets share the error of HSE06's gap. In our tests on six semiconductors with 4f electrons in the core, HSE06's gap was narrower than the measured one, mostly an edge of absorption, by 0.35 eV on average and by up to 0.6.", "Coordinates of k are in the reciprocal axes of the conventional cell.", "The remaining notes are on the crystal's structure and ground state.", "Pm and Tb are calculated as trivalent, with their 4f electrons held in the core, so those moments and levels are left out. Their PAW files are pslibrary's, regenerated with an added f projector that was set by agreement with VASP.", "The gap in r²SCAN+rVV10 is typically 20 to 30% too narrow, by our tests.", "The ground state's values with spin–orbit coupling are our DFT code's without it, plus the changes that VASP finds in r²SCAN, since our DFT code can't add it with our PAW files that hold 4f electrons in the core."], "caution": "Some of these results are doubtful; see the notes after them.", "structure": {"cell": {"a": 7.001, "b": 12.124, "c": 7.805, "beta": 107.39}, "sites": [["Tl", "2a", 0, 0, 0], ["Tl", "4g", 0, 0.3343, 0], ["Pm", "2d", 0, 0.5, 0.5], ["Tb", "4h", 0, 0.1667, 0.5], ["S", "4i", 0.2277, 0, 0.7016], ["S", "8j", 0.2376, 0.3302, 0.7031]], "relaxed_in": "r²SCAN+rVV10", "starting_structure": "a calculated one from the Alexandria database"}, "values": {"refractive_index_at_long_wavelengths": 2.59, "electronic_permittivity": 6.72, "refractive_index_at_589_nm": 2.78, "refractive_index_at_589_nm_by_polarisation": {"along a": 2.76, "along b": 2.76, "perpendicular to the ab plane": 2.83}, "birefringence_at_long_wavelengths": 0.059, "birefringence_at_589_nm": 0.075, "abbe_number": null, "onset_of_direct_absorption_at_1_per_μm_eV": 3.08, "onset_above_band_gap_eV": 0.86, "onset_of_direct_absorption_at_10_per_μm_eV": 3.7, "direct_absorption_at_589_nm_per_μm": 0, "efficiency_of_an_ideal_solar_cell_0.5_μm_thick_by_direct_absorption_percent": 2.6}, "ground_state": {"method": "r²SCAN+rVV10", "program": "our DFT code", "energy_above_hull_meV_per_atom": 1, "magnetic_order_without_4f_moments": "none"}, "notes_on_the_results": {"notes": ["Every transition is moved up by 0.39 eV, which makes the least direct gap 2.60 eV, as in HSE06. The band gap in HSE06 is 2.22 eV, and without phonons nothing is absorbed between the two.", "The transition across r²SCAN+rVV10's least direct gap, at the zone-boundary point k = (0, 0, 0.5), is weak: its Kane energy 2|p|²/m is 0.03 eV, as a mean over polarisations. The first transition at that point whose mean Kane energy is 1 eV or more lies 1.62 eV higher.", "Direct absorption that is under 1 per μm, but can still matter in a thick piece, begins at the least direct gap of 2.60 eV.", "Some polarisation reaches 1 per μm at 3.05 eV, and at 3.18 eV all of them do, a spread of 0.13 eV. The first polarisation lies nearly perpendicular to the ab plane and the last along b, 90° apart.", "Up to 10 eV, the mean ε₂, smoothed by 0.1 eV, has peaks of 14 at 4.5 eV, 14 at 5.1 eV and 3.5 at 8.1 eV.", "The mean index rises by 0.1623 from 656 to 486 nm, for an Abbe number of 11.0, which doesn't count, since the crystal absorbs at or near those wavelengths.", "Sunlight (AM1.5G) offers 10.2 mA/cm² above the band gap of 2.22 eV, of which a film 500 nm thick on a mirror, with no reflection at its front, absorbs 1.5 by direct transitions. With only the radiative loss of a perfect absorber with that gap, a film's efficiency would be 2.6%. With so indirect a gap a real film also absorbs with a phonon's help, as silicon does, and could be far more efficient.", "Spin–orbit coupling, which is left out, narrows the least direct gap by an estimated 0.18 eV, and may move the onsets by as much."]}, "run_times": {"this_property": ["Our DFT code, HSE06 single point with band energies (12 atoms, 30 k-points, bands at 5 k-points): 3.1 min on 16 vCPUs (Intel Xeon).", "Our DFT code, r²SCAN+rVV10 single point with independent-particle optics (12 atoms, 63 k-points, 127 bands, k·p interpolation between the k-points): 4.9 min on 4 vCPUs (Intel Xeon).", "Our DFT code, r²SCAN+rVV10 single point with independent-particle optics (12 atoms, 63 k-points, 1 k-point for the optics, 37 empty bands): 77 s on 4 vCPUs (Intel Xeon).", "Together these used 74 vCPU-minutes."]}}